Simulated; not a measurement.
{"formula": "C5H6O6U", "space_group": "P2_1/c", "property": "spin–orbit splittings at the band edges", "method": {"name": "r²SCAN with spin–orbit coupling", "program": "dft", "known_error": "In our tests on 11 semiconductors with no atom heavier than tellurium, r²SCAN's split-off energies were typically 5% under the measured ones (in Carrier and Wei, arXiv:cond-mat/0403409), while its gaps are usually too narrow, and its spin splittings have had only one test against measurement (Sakano et al., arXiv:1205.3005)."}, "notes": ["The bands, and so the gap, were made self-consistent with spin–orbit coupling, with no atom moved.", "The crystal has an inversion, which with time reversal keeps every level twofold, so no band's spins are split.", "Coordinates of k are in the reciprocal axes of the conventional cell.", "The remaining notes are on the crystal's structure and ground state.", "Where empty 5f levels set the gap, that in r²SCAN+rVV10 can be far narrower than a hybrid functional's, and we haven't tested it against measurement.", "With spin–orbit coupling a gap in r²SCAN+rVV10 is usually too narrow, so it needn't be nearer the real one than the gap without."], "caution": "The crystal's structure or ground state is in some doubt; see the notes after the results.", "structure": {"cell": {"a": 5.912, "b": 9.172, "c": 13.87, "beta": 88.69}, "sites": [["U", "4e", 0.0822, 0.219, 0.0047], ["H", "4e", 0.1413, 0.6312, 0.7588], ["H", "4e", 0.2522, 0.1052, 0.7459], ["H", "4e", 0.2813, 0.5839, 0.2717], ["H", "4e", 0.3656, 0.0899, 0.3294], ["H", "4e", 0.3872, 0.6742, 0.6948], ["H", "4e", 0.42, 0.5869, 0.8721], ["C", "4e", 0.1834, 0.5315, 0.128], ["C", "4e", 0.2315, 0.0191, 0.1517], ["C", "4e", 0.298, 0.5832, 0.7296], ["C", "4e", 0.3128, 0.4996, 0.2175], ["C", "4e", 0.4354, 0.5162, 0.8093], ["O", "4e", 0.0671, 0.6464, 0.1225], ["O", "4e", 0.1128, 0.5293, 0.5813], ["O", "4e", 0.1678, 0.7404, 0.4241], ["O", "4e", 0.1992, 0.0591, 0.5591], ["O", "4e", 0.281, 0.1518, 0.1518], ["O", "4e", 0.3331, 0.1898, 0.9345]], "relaxed_in": "r²SCAN+rVV10", "starting_structure": "a measured one from the Crystallography Open Database"}, "values": {"r²SCAN_gap_without_the_coupling_eV": 2.9, "r²SCAN_gap_with_the_coupling_eV": 2.58, "valence_top_at": "near k = (0.17, 0, 0.33)", "conduction_bottom_at": "zone-boundary point k = (0.5, 0, 0)", "valence_spin_splitting_meV": 0, "valence_spin_splitting_coefficient_α_eV_Å": 0, "conduction_spin_splitting_meV": 0, "conduction_spin_splitting_coefficient_α_eV_Å": 0}, "ground_state": {"method": "r²SCAN+rVV10", "program": "dft", "energy_above_hull_meV_per_atom": 128, "magnetic_order": "none"}, "notes_on_the_results": {"notes": ["Without the coupling, neither edge is a threefold level that lies clear of the other bands, so no split-off energy is given.", "The remaining notes are on the crystal's structure and ground state.", "Its volume ends 5% smaller than in the measured structure from which it began. The calculation leaves out thermal and zero-point expansion.", "The ground state's band edges weren't searched for again with spin–orbit coupling, so its gap with that may be too wide."]}, "run_times": {"this_property": ["r²SCAN single point, 2 runs (72 atoms): 11 s (12 k-points) and 20 s (48 k-points) on 16 vCPUs (AMD EPYC).", "r²SCAN single point with band energies, 2 runs (72 atoms, 12 k-points): 16 s (bands at 17 k-points) and 45 s (bands at 62 k-points) on 16 vCPUs (AMD EPYC).", "r²SCAN+SOC single point with band energies (72 atoms, 12 k-points, with a search for the band edges over many further k-points): 39 s on 16 vCPUs (AMD EPYC).", "Together these used 35 vCPU-minutes."]}}